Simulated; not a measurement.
{"formula": "TlAl(SO4)2", "space_group": "P-3m1", "property": "electronic permittivity and Born charges", "method": {"name": "HSE06 perturbation theory, with the ions held, on the structure from r²SCAN", "program": "dft", "known_error": "In our tests of HSE06 on 19 crystals without moments, the electronic permittivity was typically 2% from the measured one, and at worst 35% too low."}, "notes": ["The indices and the reflectance, at normal incidence, hold well below the gap and above the vibrations, and the polarisability is by Clausius and Mossotti's relation. A single permittivity is a mean over directions, and the single index and the reflectance follow from the mean electronic permittivity. The principal indices are listed lowest first, and the birefringence is their spread.", "Tensors have x along a and y in the plane of a and b, and a Born tensor is that of the atom at its site's listed position, with a row for each direction of the field. An element's sites are numbered in the structure's order.", "The values leave out spin–orbit coupling.", "The remaining notes are on the crystal's structure and ground state.", "The gap in r²SCAN is typically 20 to 30% too narrow, by our tests.", "With spin–orbit coupling a gap in r²SCAN is usually too narrow, so it needn't be nearer the real one than the gap without."], "caution": "Some of these results are doubtful; see the notes after them.", "values": {"electronic_permittivity": 2.52, "refractive_index": 1.59, "principal_refractive_indices": [1.584, 1.584, 1.589], "birefringence": 0.005, "reflectance_below_the_gap": 0.051, "electronic_polarisability_Å3_per_formula_unit": 13.9, "electronic_permittivity_tensor": [[2.51, 0, 0], [0, 2.51, 0], [0, 0, 2.53]], "born_charges_e": [{"site": "Tl", "mean": 1.65, "tensor": [[1.7, 0, 0], [0, 1.7, 0], [0, 0, 1.55]]}, {"site": "Al", "mean": 3.79, "tensor": [[3.83, 0, 0], [0, 3.83, 0], [0, 0, 3.73]]}, {"site": "S", "mean": 3.81, "tensor": [[3.84, 0, 0], [0, 3.84, 0], [0, 0, 3.75]]}, {"site": "O1", "mean": -1.45, "tensor": [[-1.16, 0, 0], [0, -1.16, 0], [0, 0, -2.02]]}, {"site": "O2", "mean": -1.69, "tensor": [[-2.26, 0.78, 0.62], [0.78, -1.36, -0.36], [0.6, -0.34, -1.46]]}]}, "structure": {"cell": {"a": 4.992, "c": 8.017}, "sites": [["Tl", "1a", 0, 0, 0], ["Al", "1b", 0, 0, 0.5], ["S", "2d", "1/3", "2/3", 0.2977], ["O", "2d", "1/3", "2/3", 0.1168], ["O", "6i", 0.1727, 0.8273, 0.3596]], "relaxed_in": "r²SCAN", "starting_structure": "a calculated one from the Materials Cloud three-dimensional crystals database, as copied in the data set Massive Atomic Diversity"}, "ground_state": {"method": "r²SCAN", "program": "dft", "energy_above_hull_meV_per_atom": 36, "magnetic_order": "none"}, "notes_on_the_results": {"notes": ["The structure's stability wasn't tested in HSE06. In r²SCAN a vibration at Γ is imaginary, at 140i cm⁻¹.", "The remaining notes are on the crystal's structure and ground state.", "The crystal lies 36 meV per atom above another structure of this formula, one built by analogy with a form of RbAlS₂O₈, in space group P-3."]}, "run_times": {"this_property": ["HSE06 single point (12 atoms, 18 k-points): 8 s on 16 vCPUs (AMD EPYC).", "HSE06 DFPT permittivity and Born charges with their ground state (12 atoms, 18 k-points, further k-points of its own for the field's response): 35 s on 16 vCPUs (AMD EPYC).", "Together these used 11 vCPU-minutes."]}}